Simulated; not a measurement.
{"formula": "Mn3AuN", "space_group": "Pm-3m", "property": "optical response and colour of a metal", "method": {"name": "r²SCAN", "program": "dft", "known_error": "In our tests on 21 metals, its reflectance near 633 nm missed the measured one by 4 percentage points in the median, but by 19 to 28 in copper, TiN and AuAl₂, and in an earlier test by 38 in VN."}, "notes": ["The spectrum is that of independent particles, without local fields or spin–orbit coupling. The free electrons' damping isn't calculated, but taken as 0.1 eV. The transitions between bands are smeared by 0.1 eV, and their lifetimes, which would smooth peaks and dips, are left out.", "A reflectance is a flat surface's at normal incidence, and the colour is that of its mirror reflection in daylight. They and ε are means over polarisations. The film is free-standing and has that mean ε, and the sunlight is AM1.5G. The sphere is far smaller than the wavelength, and a value for a range is a mean over photon energy. The dip is the lowest clear local minimum from 390 to 750 nm, and its place is only rough.", "r²SCAN puts the filled d bands of Au too high, so any transitions from them begin too low, in a true metal by some tenths of an eV. These are the figures of the magnetic order that is given, and can change much with that order. The plasma energy and colour can be far off if the moments are false.", "The lowest plasmon is taken as the first energy at which ε₁ rises through zero with an ε₂ under 2, or under 5 if that zero is sharp. The strongest peak of energy loss can lie far higher. Over 8 eV ε₁ often grazes zero, so the plasmon can be many eV wide, and another zero could have counted. Its energy hasn't been tested against measurement.", "The remaining notes are on the crystal's structure and ground state.", "r²SCAN can give a metal moments that are too large, or that the real one lacks, and can choose the wrong order.", "r²SCAN's large moments on Mn made several metals' volumes over 5% too large in our tests."], "caution": "The crystal's structure or ground state is in some doubt; see the notes after the results.", "structure": {"cell": {"a": 4.017}, "sites": [["Mn", "3c", 0, 0.5, 0.5], ["Au", "1a", 0, 0, 0], ["N", "1b", 0.5, 0.5, 0.5]], "relaxed_in": "r²SCAN", "starting_structure": "a calculated one from the Materials Cloud three-dimensional crystals database, as copied in the data set Massive Atomic Diversity"}, "values": {"unscreened_plasma_energy_of_free_electrons_eV": 3.24, "lowest_plasmon_eV": 10.27, "interband_onset_eV": null, "reflectance_percent": {"450 nm": 44, "550 nm": 45, "633 nm": 49, "650 nm": 47}, "permittivity_at_633_nm": {"ε1": 9.1, "ε2": 20}, "dip_in_reflectance": {"wavelength_nm": 490, "reflectance_percent": 41}, "interband_ε2": {"0.5 eV": 20, "0.75 eV": 15, "1 eV": 13, "1.25 eV": 13, "1.5 eV": 14, "2 eV": 20, "3 eV": 14, "5 eV": 9.3}, "colour_CIELAB": {"L*": 73, "a*": 3, "b*": 3, "C*": 4}, "sunlight_absorbed_by_an_opaque_piece_percent": 54, "daylight_through_a_10_nm_film_percent": 28, "absorption_of_a_small_sphere_in_water_um2_per_um3": {"400 to 700 nm": 13, "700 to 1350 nm": 5.5}, "mean_interband_ε2_from_800_to_2500_nm": 14}, "ground_state": {"method": "r²SCAN", "program": "dft", "energy_above_hull_meV_per_atom": 0, "magnetic_order": "ferromagnetic", "kind_of_order_is_decided_in_this_method": false}, "notes_on_the_results": {"notes": ["The mean ε₁ first rises through zero at 0.79 eV, but with an ε₂ of 16 that is too damped to count as a plasmon. The lowest zero that is sharp, or has little loss, is the plasmon at 10.27 eV.", "Up to 8 eV, the mean ε₂ of the transitions between bands has a local peak of 20 at 2.0 eV. It is already over 1 at 0.3 eV, the lowest energy that is looked at, so no onset is given. A clear window, in which it stays under 1 just above the plasmon, is looked for only where the plasmon lies under 5 eV.", "The absorption of a small sphere of it in water has no strong, clear peak between 0.5 and 5 eV, but rises to 47 μm² per μm³ by 5 eV. The sphere's plasmon needs ε₁ near −3.5 and a small ε₂.", "The remaining notes are on the crystal's structure and ground state.", "The magnetic order is undecided, since the lowest states are too close to rank with confidence."]}, "run_times": {"this_property": ["r²SCAN single point with independent-particle optics (5 atoms, 12×12×12 k-mesh, 37 empty bands, spin-polarised): 9.3 min on 4 vCPUs (Intel Xeon)."]}}